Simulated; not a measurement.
{"series": "The residual resistivity of NiAl (CsCl type) with N between the sites", "what_changes": "their number", "about": "These values are gathered from the members' own records, and the series may have further members that aren't given here. A pair of members is compared in the methods that have both. The methods disagree on it if two put it in opposite orders, each by more than any stated margin, and it's otherwise too close to tell if one is within that margin. Signs are counted likewise. A percentage is null where the mean size is within the margin. Agreement between methods doesn't show that they're right.", "quantities": [{"quantity": "the residual resistivity, in µΩ·cm", "methods_and_checks": ["The Kubo–Greenwood formula on plane-wave DFT in VASP, with our own extrapolation from an added scattering rate η to none, in three random supercells of about 200 sites, with their atoms at rest after relaxations by a learned potential and then PBEsol. That potential alone chose the place between the sites. The cells' scatter leaves a value unsure by several per cent or more, in all the methods alike, so close members' order is unsure. We didn't calculate whether a crystal would hold so much disorder. We compared about 680 of our results with about 3 defects for each 100 sites, in PBEsol, with the dilute limit by another method and program, which they needn't match exactly. In hosts with ample carriers, about 530 defects with no spin gave a median of 0.99 times that limit, with four fifths between 0.78 and 1.22 times, and all between 0.3 and 2.5. Another 70 weak scatterers, whose limit is under 5 µΩ·cm, gave 0.8 to 2.3 times, and 34 that were run with spin 0.2 to 1.9. In semimetals and other hosts with few carriers, 46 gave 0.1 to 3.3 times. That leaves out the cases that we call unresolved and ten whose guests lay in another place, and no larger amount was compared. The functionals share these errors, so their spread is no bound on them. This method narrowly passed its lab check on crystals. r²SCAN (or PBEsol, for three with moments) was off by a factor of 1.32 on average, where our limit for passing is 1.35, against the measured residual resistivities of 21 crystals with 2 to 26% of vacancies or solutes. It gave 0.6 to 1.3 times the measured value, but 3.5 times for one nitride whose perfect crystal is unstable. It put in the right order all ten pairs that differ only in amount, and whose measured values differ by over 20%. None had interstitials or exchanged atoms, and none was of NiAl, TiN, Ru, Mo, Rh or Ir."], "members": [{"member": "2.8 for each 100 of all its sites", "r²SCAN": 39.9, "PBEsol": 39.4, "LDA": 39.0}, {"member": "6.1 for each 100 of all its sites", "r²SCAN": 86.9, "PBEsol": 84.2, "LDA": 83.4}, {"member": "11.8 for each 100 of all its sites", "r²SCAN": 166.0, "PBEsol": 158.0, "LDA": 156.0}], "agreement": {"margin": 2.0, "all methods": {"on_each_member's_sign": {"agree": 3, "disagree": 0}, "on_each_pair's_order": {"agree": 3, "disagree": 0}}, "PBEsol against r²SCAN": {"on_each_member's_sign": {"agree": 3, "disagree": 0}, "on_each_pair's_order": {"agree": 3, "disagree": 0}, "mean_difference": -3.73, "mean_absolute_difference_as_percent_of_the_mean_size": 3.8, "mean_absolute_difference_in_changes_between_members_as_percent_of_their_mean_size": 5.9}, "LDA against r²SCAN": {"on_each_member's_sign": {"agree": 3, "disagree": 0}, "on_each_pair's_order": {"agree": 3, "disagree": 0}, "mean_difference": -4.8, "mean_absolute_difference_as_percent_of_the_mean_size": 4.9, "mean_absolute_difference_in_changes_between_members_as_percent_of_their_mean_size": 7.2}}}]}